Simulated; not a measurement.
{"material": "amorphous SiO₂/largely crystalline HfO₂ with an oxide layer of 75% Dy and 25% Ba", "family": "dipole layers between amorphous silica and largely crystalline hafnia", "design": {"dopant": "Dy", "codopant": "Ba", "share": 25}, "added_cations_1e14_per_cm2": {"Ba": 1.81, "Dy": 5.44}, "method": "Learned potentials made this structure. NEP89 quenched the two films, and PET-MAD relaxed them, and then, with every mass set to 25 u, melted the middle of the stack at 5000 K, held it at 3200 K for 4.5 ps, cooled it to 1400 K in 9 ps and then to 100 K, and relaxed it. r²SCAN in our DFT code at 500 eV (PAW, Γ point, dipole correction) then relaxed it for up to 12 steps, towards 0.12 eV/Å. Atoms tagged 0 stayed where the potentials put them, and those tagged 2 moved as one body. The undoped stacks' and crystalline oxides' values were calculated beforehand in our DFT code, with the same PAW files. A threshold shift is the vacuum step of a blank, which is the same stack with a layer of HfO₂, less this stack's. The learned potential is poor for open 4f shells, so it melted Y in place of Dy, and only the DFT relaxation tells the two apart. There Dy is trivalent, with its 4f electrons held in the core, so their levels are left out of the gap.", "check_against_measurements": "This method missed its check: for six elements, differences between mean shifts were 0.32 V off, where 0.25 was allowed and predicting no change gives 0.44. That supports a large change's direction, and not its size. The other quantities are unchecked. No measured shift was compared for Ba. Measured with Dy alone, in other stacks: about −0.25 V from a 1 nm cap, of which an unknown share reached the interface (Van Elshocht et al., Journal of Vacuum Science and Technology B 27, 209, 2009).", "limits": "There is no silicon channel, gate metal or fixed charge, and the layer was put at the interface by hand. The potentials have no explicit long-range electrostatics. PET-MAD's energies favour large dipoles more than r²SCAN's do, so it probably exaggerates differences between layers. The slab's free faces can set its gap. The melt's height is fixed by an assumed volume for each oxide, which the added thickness mostly repeats.", "note": "This is one small glass. Its step scatters from glass to glass by 0.6 to 1.2 V, depending on the layer, so only the mean of many is a prediction. A state's shares are as our DFT code divides it among the atoms, and another division would give other shares.", "caution": "Some of these results are doubtful; see the notes after them.", "zero_of_the_shifts": "The blank only adds HfO₂ to HfO₂, which should shift nothing, yet its vacuum step lies 0.26 ± 0.05 V from that of the stack with no layer, for an unknown cause. So the zero of these shifts is unsure by about that much, and those from the blank were mostly more negative than the measured ones.", "threshold_shift_of_all_cells_V": {"mean": -0.667, "standard_error": 0.075, "cells": 128, "mean_from_the_stack_with_no_layer": -0.402}, "r2SCAN": {"vacuum_step_hafnia_less_silica_eV": -1.369, "slab_gap_eV": 3.683, "highest_filled_state_shares": {"O": 0.95, "Si": 0.01, "Hf": 0.0, "Ba": 0.0, "Dy": 0.04}, "lowest_empty_state_shares": {"O": 0.39, "Si": 0.0, "Hf": 0.61, "Ba": 0.0, "Dy": 0.0}, "threshold_shift_V": 0.198, "largest_force_left_eV_per_angstrom": 0.076, "dopants": {"Ba": {"effective_coordination_number": 5.07, "oxygen_bond_angstrom": 2.746, "share_of_its_oxygens_on_Si": 0.69, "share_of_its_oxygens_on_Hf": 0.23}, "Dy": {"effective_coordination_number": 4.85, "oxygen_bond_angstrom": 2.231, "share_of_its_oxygens_on_Si": 0.39, "share_of_its_oxygens_on_Hf": 0.48}}, "Si_O_Si_bridges": 44, "oxygens_on_one_Si": 8, "O_O_bonds": 0}, "structure_from_the_learned_potentials": {"cell_angstrom": [10.5, 10.5, 29.0], "elements": "O O O O O Si Si O O O O O O O Si O O Si O O O Si Si Si Si O O Si O O O Si O Si O O O O O O O Si O O O Si O Si O O Si Si O O Si O Si O O Si Si O O O Si O Si O O Si O Si Hf Hf Hf Hf Hf O O O O Hf O O Hf O Hf Hf Hf O O O O Hf O Hf O O O O O O O O O O O O O O O Hf Hf O Hf O Hf O O O Hf O Hf O O O O Hf O Hf O Hf Hf Hf O O O O O O O O O Hf Ba O Dy O O O Dy Dy Ba Dy Dy O Dy O O O O O O", "tags": "1110111100111110000111101000101100000110110110000100000100101100011000012121212121222121221112221112222122112112122122121111221111112122122122111111111111111111111", "positions_angstrom": [[8.951, 0.418, 13.51], [2.363, 7.746, 10.473], [2.315, 4.47, 9.831], [6.349, 4.383, 5.626], [6.751, 8.971, 9.102], [3.232, 7.392, 11.87], [2.762, 3.119, 10.601], [4.745, 7.244, 11.147], [3.03, 7.819, 5.978], [0.044, 4.913, 8.356], [10.429, 0.29, 9.799], [8.048, 3.783, 11.981], [9.468, 8.484, 12.294], [5.919, 5.004, 11.244], [1.2, 0.553, 10.752], [4.617, 9.996, 6.146], [5.6, 1.878, 5.632], [1.66, 4.864, 8.413], [2.139, 3.711, 7.38], [2.522, 6.28, 12.739], [7.293, 7.47, 11.349], [6.538, 3.54, 11.472], [2.452, 8.853, 9.301], [7.954, 4.515, 5.89], [6.107, 6.503, 10.696], [3.749, 8.804, 8.327], [10.024, 2.492, 7.312], [2.183, 3.877, 5.759], [6.418, 2.678, 10.042], [4.959, 3.397, 7.705], [0.827, 10.484, 12.244], [9.392, 4.363, 11.218], [3.728, 3.622, 5.33], [8.817, 10.15, 6.026], [9.662, 0.844, 5.294], [1.021, 2.878, 5.164], [1.15, 9.013, 8.325], [5.712, 2.735, 12.61], [6.393, 6.378, 9.111], [2.187, 6.271, 7.817], [9.307, 5.997, 10.932], [4.154, 2.688, 13.198], [5.723, 0.973, 8.105], [9.485, 8.358, 9.724], [2.518, 10.263, 10.169], [6.803, 7.678, 8.177], [1.872, 5.429, 5.351], [10.202, 9.527, 8.809], [5.679, 7.827, 7.008], [3.722, 1.146, 13.188], [5.149, 3.364, 6.078], [10.038, 2.383, 5.684], [9.385, 9.998, 7.527], [8.171, 4.303, 7.506], [5.798, 0.552, 6.523], [3.926, 2.275, 9.793], [9.48, 3.697, 8.254], [8.848, 3.365, 5.144], [0.16, 4.171, 12.133], [4.233, 8.568, 6.813], [8.928, 7.573, 11.046], [9.262, 3.446, 9.834], [7.244, 10.468, 6.143], [8.555, 5.945, 5.374], [9.135, 7.288, 6.093], [3.25, 3.512, 12.082], [5.285, 2.368, 8.896], [8.223, 7.359, 7.452], [0.26, 7.228, 6.271], [1.817, 6.752, 6.306], [8.934, 8.699, 5.291], [10.008, 9.805, 13.109], [1.063, 1.319, 23.42], [5.311, 4.829, 19.696], [3.658, 3.069, 22.335], [0.254, 8.25, 19.721], [8.906, 6.569, 22.312], [9.318, 8.277, 18.361], [2.541, 4.818, 22.039], [1.247, 6.539, 19.865], [7.786, 4.82, 22.027], [2.567, 3.046, 18.605], [5.029, 3.073, 23.808], [7.471, 10.063, 23.845], [6.323, 1.317, 23.431], [1.285, 9.992, 19.61], [3.659, 6.571, 22.332], [7.865, 3.048, 18.443], [8.904, 10.069, 22.311], [2.215, 3.067, 23.856], [3.831, 6.3, 16.413], [4.074, 4.399, 18.14], [3.839, 8.42, 18.219], [6.323, 4.819, 23.428], [10.273, 3.069, 23.787], [1.067, 4.816, 23.422], [3.892, 3.442, 14.593], [4.309, 10.088, 20.181], [9.198, 6.495, 20.186], [5.068, 1.325, 21.85], [5.068, 8.319, 21.848], [7.472, 6.569, 23.843], [2.214, 6.569, 23.849], [6.695, 8.59, 18.466], [7.787, 8.318, 22.024], [10.315, 1.322, 21.83], [3.867, 3.045, 20.243], [9.16, 3.044, 20.133], [10.316, 8.323, 21.832], [6.41, 3.128, 19.903], [1.314, 7.986, 17.68], [6.325, 8.316, 23.427], [7.915, 6.602, 18.555], [7.471, 3.07, 23.845], [1.067, 8.32, 23.419], [3.891, 6.499, 19.972], [3.656, 10.072, 22.331], [5.027, 10.072, 23.803], [6.642, 4.917, 18.06], [2.212, 10.07, 23.852], [2.716, 10.199, 17.987], [6.411, 6.56, 19.981], [5.188, 1.428, 19.755], [6.765, 1.001, 18.615], [10.274, 6.57, 23.786], [5.027, 6.571, 23.808], [1.17, 3.07, 20.042], [5.136, 8.205, 19.721], [6.535, 5.511, 15.007], [2.725, 6.532, 18.07], [9.16, 4.804, 18.15], [0.079, 4.837, 19.668], [8.904, 3.07, 22.312], [0.057, 1.318, 19.646], [2.54, 1.321, 22.037], [10.316, 4.817, 21.834], [7.598, 2.938, 16.399], [2.542, 8.323, 22.038], [5.066, 4.824, 21.849], [3.928, 1.392, 18.191], [10.271, 10.075, 23.785], [7.787, 1.318, 22.033], [1.52, 4.75, 18.084], [8.158, 10.062, 18.264], [5.76, 7.809, 15.59], [8.159, 6.943, 16.578], [2.49, 10.089, 13.987], [0.368, 9.335, 14.417], [2.834, 10.062, 16.084], [1.423, 1.446, 18.035], [9.101, 1.554, 15.471], [5.125, 4.452, 16.099], [5.595, 9.982, 10.938], [8.625, 4.95, 15.643], [1.171, 4.849, 13.856], [8.631, 9.944, 16.36], [10.094, 8.054, 16.141], [1.517, 2.108, 10.734], [9.26, 1.46, 18.055], [10.386, 6.206, 14.981], [10.152, 3.363, 15.001], [3.575, 8.715, 12.774], [9.181, 10.184, 20.123]]}, "structure_after_r2SCAN": {"cell_angstrom": [10.5, 10.5, 29.0], "elements": "O O O O O Si Si O O O O O O O Si O O Si O O O Si Si Si Si O O Si O O O Si O Si O O O O O O O Si O O O Si O Si O O Si Si O O Si O Si O O Si Si O O O Si O Si O O Si O Si Hf Hf Hf Hf Hf O O O O Hf O O Hf O Hf Hf Hf O O O O Hf O Hf O O O O O O O O O O O O O O O Hf Hf O Hf O Hf O O O Hf O Hf O O O O Hf O Hf O Hf Hf Hf O O O O O O O O O Hf Ba O Dy O O O Dy Dy Ba Dy Dy O Dy O O O O O O", "tags": "1110111100111110000111101000101100000110110110000100000100101100011000012121212121222121221112221112222122112112122122121111221111112122122122111111111111111111111", "positions_angstrom": [[9.02, 0.222, 13.232], [2.368, 7.711, 10.422], [2.372, 4.475, 9.805], [6.349, 4.383, 5.626], [6.76, 8.953, 9.106], [3.33, 7.298, 11.731], [2.8, 3.1, 10.529], [4.8, 7.195, 10.954], [3.03, 7.819, 5.978], [0.044, 4.913, 8.356], [10.431, 0.307, 9.762], [8.162, 3.721, 11.974], [9.681, 8.251, 12.276], [6.033, 4.999, 11.25], [1.243, 0.553, 10.654], [4.617, 9.996, 6.146], [5.6, 1.878, 5.632], [1.66, 4.864, 8.413], [2.139, 3.711, 7.38], [2.745, 6.123, 12.586], [7.374, 7.422, 11.346], [6.65, 3.534, 11.444], [2.451, 8.836, 9.276], [7.954, 4.515, 5.89], [6.2, 6.476, 10.644], [3.749, 8.804, 8.327], [10.024, 2.492, 7.312], [2.183, 3.877, 5.759], [6.478, 2.712, 9.999], [4.959, 3.397, 7.705], [0.935, 10.413, 12.116], [9.482, 4.297, 11.164], [3.728, 3.622, 5.33], [8.817, 10.15, 6.026], [9.662, 0.844, 5.294], [1.021, 2.878, 5.164], [1.15, 9.013, 8.325], [5.808, 2.72, 12.562], [6.484, 6.332, 9.068], [2.187, 6.271, 7.817], [9.332, 5.907, 10.82], [4.247, 2.551, 13.051], [5.723, 0.973, 8.105], [9.506, 8.35, 9.716], [2.56, 10.267, 10.087], [6.803, 7.678, 8.177], [1.872, 5.429, 5.351], [10.202, 9.527, 8.809], [5.679, 7.827, 7.008], [3.895, 1.005, 12.882], [5.149, 3.364, 6.078], [10.038, 2.383, 5.684], [9.385, 9.998, 7.527], [8.171, 4.303, 7.506], [5.798, 0.552, 6.523], [3.982, 2.253, 9.779], [9.48, 3.697, 8.254], [8.848, 3.365, 5.144], [0.3, 4.119, 11.992], [4.233, 8.568, 6.813], [9.001, 7.481, 10.999], [9.292, 3.363, 9.808], [7.244, 10.468, 6.143], [8.555, 5.945, 5.374], [9.135, 7.288, 6.093], [3.283, 3.432, 12.033], [5.332, 2.378, 8.883], [8.223, 7.359, 7.452], [0.26, 7.228, 6.271], [1.817, 6.752, 6.306], [8.934, 8.699, 5.291], [10.16, 9.668, 12.941], [1.604, 0.948, 22.937], [5.784, 4.481, 19.232], [4.198, 2.699, 21.852], [0.753, 7.836, 19.222], [9.447, 6.198, 21.829], [9.75, 7.917, 17.922], [3.082, 4.447, 21.557], [1.765, 6.137, 19.429], [8.327, 4.449, 21.544], [3.035, 2.701, 18.112], [5.569, 2.703, 23.326], [8.011, 9.693, 23.362], [6.863, 0.947, 22.948], [1.772, 9.601, 19.146], [4.199, 6.2, 21.85], [8.34, 2.702, 17.996], [9.445, 9.698, 21.828], [2.756, 2.696, 23.373], [4.333, 5.998, 15.973], [4.493, 4.122, 17.706], [4.255, 8.018, 17.815], [6.864, 4.448, 22.946], [10.813, 2.698, 23.304], [1.608, 4.446, 22.939], [3.936, 3.201, 14.484], [4.765, 9.748, 19.661], [9.718, 6.13, 19.705], [5.608, 0.955, 21.367], [5.609, 7.949, 21.365], [8.012, 6.199, 23.36], [2.754, 6.199, 23.366], [7.126, 8.24, 18.022], [8.328, 7.948, 21.541], [10.856, 0.952, 21.347], [4.365, 2.698, 19.756], [9.671, 2.669, 19.651], [10.856, 7.952, 21.349], [6.904, 2.791, 19.445], [1.71, 7.517, 17.235], [6.865, 7.946, 22.944], [8.378, 6.23, 18.105], [8.012, 2.7, 23.362], [1.608, 7.95, 22.937], [4.39, 6.126, 19.548], [4.197, 9.702, 21.849], [5.568, 9.702, 23.321], [7.082, 4.569, 17.589], [2.753, 9.699, 23.37], [3.271, 9.877, 17.659], [6.901, 6.2, 19.526], [5.682, 1.102, 19.286], [7.245, 0.67, 18.167], [10.814, 6.2, 23.303], [5.568, 6.2, 23.325], [1.672, 2.702, 19.56], [5.601, 7.829, 19.264], [6.936, 5.193, 14.535], [3.205, 6.153, 17.613], [9.602, 4.449, 17.693], [0.572, 4.465, 19.182], [9.445, 2.699, 21.829], [0.545, 0.941, 19.166], [3.08, 0.951, 21.554], [10.856, 4.447, 21.351], [8.013, 2.614, 15.974], [3.083, 7.952, 21.556], [5.606, 4.453, 21.366], [4.445, 1.089, 17.707], [10.812, 9.704, 23.303], [8.327, 0.948, 21.551], [1.954, 4.375, 17.584], [8.582, 9.688, 17.84], [6.266, 7.556, 15.12], [8.552, 6.591, 16.141], [2.677, 9.996, 13.815], [0.56, 9.331, 14.273], [3.359, 9.68, 15.762], [1.918, 1.063, 17.586], [9.498, 1.223, 15.167], [5.55, 4.17, 15.685], [5.461, 10.01, 10.836], [8.994, 4.61, 15.169], [1.564, 4.516, 13.651], [8.902, 9.55, 15.945], [10.474, 7.709, 15.753], [1.545, 2.107, 10.628], [9.736, 1.089, 17.572], [10.763, 5.881, 14.664], [10.595, 3.0, 14.671], [3.688, 8.631, 12.603], [9.682, 9.833, 19.66]]}, "notes_on_the_results": {"known_limit": "Where our DFT code holds a lanthanide's 4f shell in the core, it uses pslibrary's PAW files with an added f projector. That projector was set by agreement with VASP, so a repeat in VASP isn't wholly independent. "}, "run_times": ["melt and quench of 2 cells with the learned potential PET-MAD, 64 runs (163 atoms): 2,041 to 4,757 s each on 4 vCPUs (AMD EPYC, Intel Xeon).", "r²SCAN relaxation in our DFT code, 128 runs (163 atoms): 119 to 1,450 s each on 16 vCPUs (AMD EPYC, Intel Xeon).", "HSE06 single point in our DFT code, 4 runs (163 atoms): 458 to 1,595 s each on 16 vCPUs (AMD EPYC, Intel Xeon)."]}